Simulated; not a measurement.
{"formula": "Ti4NbAl", "space_group": "Cmcm", "property": "Bader charges", "method": {"name": "r²SCAN, with Bader's analysis of the density", "program": "our DFT code", "known_error": "In our tests on over 100 crystals, our DFT code's and VASP's mean charges of an element differed by 0.01 e in the median, and by about 0.3 e at most, in perchlorates, where our DFT code's match a calculation with all the electrons."}, "notes": ["A Bader charge is not an oxidation state: in a salt it's usually smaller, and in an alloy it also counts how the atoms share the space.", "Our own script averages the atoms' charges, and gives any maximum of the density on a bond between two like atoms of a non-metal or metalloid to those atoms.", "Electrons between the atoms, as in an electride, count as an atom's unless the density has a maximum there.", "The remaining notes are on the crystal's structure and ground state.", "r²SCAN can give a metal moments that are too large, or that the real one lacks, and can choose the wrong order."], "structure": {"cell": {"a": 5.548, "b": 15.974, "c": 4.592}, "sites": [["Ti", "8g", 0.2502, 0.0418, 0.25], ["Ti", "8g", 0.2498, 0.2075, 0.25], ["Nb", "4c", 0, 0.8752, 0.25], ["Al", "4c", 0, 0.3767, 0.25]], "relaxed_in": "r²SCAN", "starting_structure": "a calculated one from the Alexandria database"}, "values": {"mean_charges_e": {"Ti": 0.48, "Nb": -1.26, "Al": -0.64}, "mean_basin_volumes_Å3": {"Ti": 14.4, "Nb": 25.3, "Al": 19.0}}, "ground_state": {"method": "r²SCAN", "program": "our DFT code", "energy_above_hull_meV_per_atom": 67, "magnetic_order": "antiferromagnetic"}, "run_times": {"this_property": ["Our DFT code, r²SCAN single point with Bader charges (12 atoms, 448 k-points, spin-polarised): 64 s on 16 vCPUs (AMD EPYC)."]}}